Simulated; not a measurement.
{"formula": "Ba2Mn2Bi2O", "space_group": "P6_3/mmc", "property": "altermagnetism and spin splitting", "method": {"name": "r²SCAN+rVV10", "program": "dft", "known_error": "Its classing of a given order agreed with a second analysis for all 137 antiferromagnets in our tests, so it is as sure as the calculated order and structure."}, "notes": ["These values belong to the calculated collinear order, which may well not be the real one, and another order would have others.", "The values leave out spin–orbit coupling.", "The remaining notes are on the crystal's structure and ground state.", "Without spin–orbit coupling, the gap in r²SCAN+rVV10 of a compound of Pb, Bi or Po can be far wider than the real one, as it is in PbTe and Bi₂Te₃.", "With spin–orbit coupling a gap in r²SCAN+rVV10 is usually too narrow, so it needn't be nearer the real one than the gap without.", "r²SCAN+rVV10 can choose the wrong magnetic order, or give one to a crystal that really has none."], "caution": "The crystal's structure or ground state is in some doubt; see the notes after the results.", "values": {"is_altermagnet": false, "largest_spin_moment_within_a_sphere_μB": 3.66, "best_other_order_less_best_altermagnet_meV_per_magnetic_atom": -30}, "structure": {"cell": {"a": 4.787, "c": 19.991}, "sites": [["Ba", "2a", 0, 0, 0], ["Ba", "2b", 0, 0, 0.25], ["Mn", "4f", "1/3", "2/3", 0.1522], ["Bi", "4f", "1/3", "2/3", 0.6137], ["O", "2c", "1/3", "2/3", 0.25]], "relaxed_in": "r²SCAN+rVV10", "starting_structure": "a measured one from the Crystallography Open Database"}, "ground_state": {"method": "r²SCAN+rVV10", "program": "dft", "energy_above_hull_meV_per_atom": 0, "magnetic_order": "antiferromagnetic"}, "notes_on_the_results": {"notes": ["In the calculated order, spins are opposed in all of the Mn–Mn pairs at 3.91 Å and in 2/3 at 4.79 Å. The real crystal's pattern can be another.", "It isn't an altermagnet, since a translation takes one spin's atoms to the other's, which makes the two spins' bands the same at every k-point. Of the orders that were searched, the best altermagnet lies 30 meV per Mn higher. That compares the best order of each sort on the structure and k-points of the search's rougher runs, and so leaves out what each gains by relaxing.", "The remaining notes are on the crystal's structure and ground state.", "In its magnetic order, a distortion strains the crystal by up to 0.4% and shifts atoms by up to 0.02 Å, which is averaged out in the structure that is given.", "The ground state's band edges weren't searched for again with spin–orbit coupling, so its gap with that may be too wide."]}}